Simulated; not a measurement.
{"fragment": "H", "formula": "H", "covered_by": "I*, 9 in the cell, or 6.4 a nm²", "face": "Al₃Ti(110)", "about": "Part of a network of reactions for the thermal atomic layer deposition of Al3Ti on itself. The slab was cut from the crystal at rev-vdW-DF2's lattice (a = 3.833, c = 8.610 Å), and is 8.1 Å thick, with its lowest 57% of atoms held and Al outermost. In rev-vdW-DF2 it had the lowest surface energy of 23 endings of 9 low-index faces that aren't polar, each in its smallest cell, at chemical potentials midway between those of the film's equilibria with its two neighbouring solids. In rev-vdW-DF2's tests of this slab with Cl, CO and an adatom, a finer k-mesh than the energies' moved an energy of adsorption by up to 0.03 eV (1.9%), a wider cell (where the site was the same) by 0.007 eV (0.5%), and more held layers by 0.07 eV (4.5%), where the percentages are of those energies' mean size.", "method": "Plane-wave PAW DFT in our DFT code. rev-vdW-DF2 made the structures and vibrations, from starts that learned potentials proposed, and r²SCAN+rVV10, optB88-vdW and RPBE are single points on those structures. optB88-vdW is close kin to rev-vdW-DF2, so their agreement shows little. RPBE has no dispersion, so it binds large fragments too weakly, to the slab and to each other. A star marks what is adsorbed. Energies are electronic, with no zero-point energy unless they say so. PET-MAD ran with D3 dispersion. The slab is Al66Ti18, with its lowest 48 atoms held, in a cell of 1.40 nm² by 25 Å, with a dipole correction. Its k-mesh is 2×2 shifted for structures and 3×3 shifted for energies, which are extrapolated from a Gaussian smearing of 0.2 eV. Each energy had a search for lower electronic states. rev-vdW-DF2's also tested for a magnet, and the other methods have spin only where it found one. In a bond or a structure the slab's atoms are marked (s) and the layer's (l), and z is from the slab's highest atom under the layer alone. Atoms count as bonded within 1.22 times the sum of their covalent radii plus 0.1 Å, and hollows of different stacking aren't told apart. Wavenumbers are with the slab held still, so by the reduced mass the stretch of a bond to one of its atoms is too low, by up to about half where that atom is much the lighter. The layer is held still too, so the stretch of a heavy atom's bond to one of its light atoms can be several times too low. The layer's copies are spectators, and whatever the equation names is added to them. Every structure has that same count, which stay whole on the slab but are arranged anew, and its energy is taken against the layer alone, as its own search arranged it, which needn't be the lowest way. What is added can squeeze the spectators into the rest of a small cell, which can cost more than on a wide face at this coverage. Only a metal atom that is added, bare or in a complex, may bond to spectators, and not if one of its ligands is their like. Any other bond to one counts as another species, and so as another step. Whether such a layer would form, or last at a process's temperature, isn't tested here.", "the_layer_alone_in_rev-vdW-DF2": {"copies_by_their_bonds": {"I to 1 Al": 3, "I to 1 Al and 1 Ti": 2, "I to 2 Al and 1 Ti": 2, "I to 2 Al": 2}}, "known_errors": ["Against 9 binding energies of H, O and small molecules on Ru, Rh and Ir, derived from measurements, the mean absolute error was 0.33 eV (29% of the mean size) in rev-vdW-DF2, 0.49 (43%) in r²SCAN+rVV10, 0.33 (29%) in optB88-vdW and 0.29 (25%) in RPBE. In rev-vdW-DF2, all of them were too strong. RPBE's error is mostly that of NH₃ and two alkanes, which it binds too weakly or not at all. In rev-vdW-DF2, 7 differences between them of over 0.2 eV (0.61 on average) were 25% off, and 100% had the right sign. So rev-vdW-DF2 missed our pass mark (0.2 eV and 25%, with differences under 50% off and 85% right in sign). Trends between faces are barely tested. No measured case had a halogen, a precursor or a large ligand, or was on Mo or a compound.", "That check is of clean faces. Among spectators only two values were checked, water's binding among O on Ru and CO's barrier to burning among O on Rh (with 0.44 of a layer, against the measured 0.5), and the mean absolute error was 0.18 eV (20% of the mean size) in rev-vdW-DF2, 0.33 (37%) in r²SCAN+rVV10, 0.18 (21%) in optB88-vdW and 0.27 (30%) in RPBE. These are too few for a pass.", "A lower arrangement may exist. A fragment that is no step's reactant has seldom had such a start.", "Of 161 random states and tops on covered faces, a search twice as long from another seed found one lower by over 0.1 eV for 29 (18%), by 1.12 eV at most, and only a higher one for 25. It found one for 1 of the 2 that had none.", "In 14 random cases with no spin in the narrower cells, VASP's r²SCAN+rVV10 gave the saddles' heights over their two ends within 0.008 eV of this program's on average (1.0% of their mean size), and 0.04 eV at worst."], "search": "The learned potential PET-MAD relaxed 68 starts, and then 32 changes to the lowest. Some were set aside, as it bonded to a spectator (11 starts); one of the slab's atoms left its site (1 start). Another learned potential relaxed the lowest again. DFT relaxed 4 of the proposed structures.", "reaction": "0.5 H2(g) → H*", "its_energy_eV": {"covered": {"rev-vdW-DF2": -0.29, "r²SCAN+rVV10": -0.34, "optB88-vdW": -0.3, "RPBE": -0.19, "range": "0.15 eV, 54% of their mean size (0.05 eV without RPBE)", "signs": "agree"}, "clean": {"rev-vdW-DF2": -0.15, "r²SCAN+rVV10": -0.18, "optB88-vdW": -0.14, "RPBE": 0.01}}, "rise_from_the_clean_face_eV": {"rev-vdW-DF2": -0.14, "r²SCAN+rVV10": -0.15, "optB88-vdW": -0.16, "RPBE": -0.2, "range": "0.06 eV, 37% of their mean size (0.02 eV without RPBE)", "signs": "agree"}, "in_rev-vdW-DF2": {"bonded": "H to 2 Al and 1 Ti", "bonded_on_the_clean_face": "H to 2 Al and 1 Ti", "bonds_to_the_slab_Å": {"H1–Al(s)": [1.84, 1.93], "H1–Ti(s)": [1.85]}, "bader_charge_e": -0.84, "work_function_eV": {"the_layer_alone": 5.03, "with_it": 5.06}, "wavenumbers_cm-1": "664 828 1380", "to_the_nearest_spectators_Å": ["H1–I(l) 3.00", "H1–I(l) 3.52", "H1–I(l) 3.71"], "structure_Å": "H1 0.00 0.00 0.11; Ti(s) 0.04 -0.86 -1.53; Al(s) 1.48 1.22 -0.15; Al(s) -1.34 1.26 0.02; I(l) 0.49 2.16 2.13; I(l) -2.85 0.28 2.15; I(l) 1.42 -2.45 2.51"}, "run_times": ["a search for a fragment's layers with the learned potential PET-MAD (102 atoms): 2,331 s on 16 vCPUs (AMD EPYC).", "anneals by molecular dynamics, and relaxations with a learned potential, and not DFT (93 atoms): 126 s on one shared H100.", "relaxations with a learned potential, and not DFT, 2 runs (93 to 94 atoms): 2 to 3 s each on one shared H100.", "rev-vdW-DF2 relaxation of a slab in our DFT code, 9 runs (93 to 94 atoms): 56 to 178 s each on 16 vCPUs (AMD EPYC, Intel Xeon).", "rev-vdW-DF2 single point on a slab in our DFT code, with a search for lower electronic states, 3 runs (93 to 94 atoms): 19 to 282 s each on 16 vCPUs (AMD EPYC).", "a search for a fragment's poses with the learned potential PET-MAD (85 atoms): 64 s on 16 vCPUs (Intel Xeon).", "a search for a fragment's poses among spectators with the learned potential PET-MAD (94 atoms): 236 s on 16 vCPUs (Intel Xeon).", "r²SCAN+rVV10 single point on a slab in our DFT code, with a search for lower electronic states, 2 runs (93 to 94 atoms): 109 to 163 s each on 16 vCPUs (AMD EPYC).", "optB88-vdW single point on a slab in our DFT code, with a search for lower electronic states, 2 runs (93 to 94 atoms): 54 to 142 s each on 16 vCPUs (AMD EPYC, Intel Xeon).", "RPBE single point on a slab in our DFT code, with a search for lower electronic states, 2 runs (93 to 94 atoms): 51 to 106 s each on 16 vCPUs (AMD EPYC, Intel Xeon).", "rev-vdW-DF2 force constants of an adsorbate by finite differences in our DFT code (94 atoms): 261 s on 16 vCPUs (Intel Xeon)."]}